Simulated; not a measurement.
{"material": "amorphous HfSiO₄", "defect": "Cr in place of Si", "method": "These results are calculated by density functional theory, in the hybrid HSE06 unless a key names another functional. The film is modelled by 6 periodic cells, with no surface, which were chosen from 8 for a low energy, a wide gap and few dangling bonds. First the learned potential PET-MAD-S 1.6 quenched them from the melt at about 70 K/ps, with springs to keep hot anions from pairing. r²SCAN then aged each by keeping whichever of over 100 local disturbances lowered it, and r²SCAN+rVV10 relaxed it to zero stress. Plain r²SCAN then relaxed its atoms once more. Each site is a random Si atom of a cell. The film only relaxes about the defect, and isn't melted or annealed with it, so an impurity that was there during growth may be bonded otherwise. Our plane-wave PAW DFT code relaxed each charge at fixed volume and spin, first in r²SCAN (500 eV) from distorted starts and from the neighbouring charges' structures, and then in HSE06 (450 eV) from the best of those, at Γ. Spin–orbit coupling and zero-point motion are left out. Charged cells have Kumagai and Oba's correction, and vertical levels that of Gake et al., both in our own code, with the film's dielectric constants from perturbation theory in r²SCAN, at Γ in one to three of its cells.", "known_error": "In our tests, mostly on vacancies, H and main-group guests in oxides and nitrides, a site's thermodynamic level in HSE06 moved by 0.05 eV in VASP at the same structures (root mean square), by 0.2 in a cell four times as large, and by 0.2 with 60% more starts, which moved a mean of six sites by 0.1. Most hardly moved, and a few by 1 eV or more. Those starts moved HSE06's vertical levels by 0.4 eV, and formation energies in both HSE06 and r²SCAN by 0.2, apart from two sites in Si₃N₄. Where we compared them, HSE06's gaps of such cells lay from about 1.5 eV under measured ones (SiO₂ and AlN) to about 1 over (Nb₂O₅), so whether a level near an edge is in a real film's gap isn't settled.", "check_against_measurements": "In HSE06, eleven vertical levels in amorphous oxides were 0.9 eV from measured absorption, photoemission and detrapping energies (root mean square), which misses our bar of 0.6, though an absorption also has the attraction that these leave out. The error in a change was 1.2 eV, against 2.1 for predicting none. HSE06's thermodynamic levels in two silicate glasses failed against redox potentials in melts: under 80% of pairs were in order, and changes were worse than predicting none. A melt compensates each charge and these cells don't, and the errors follow the defect's charge, by about 1 eV for each unit.", "definitions": "A level is the Fermi level at which two relaxed charges are equal in energy, whatever barrier lies between them. A vertical level keeps the atoms of its first charge, and has no attraction between electron and hole. Each method's edges are its own highest filled and lowest empty levels of the same cell with nothing added. They can be tail states, and they and the film's own traps can lie on the miscoordinated atoms that a fast quench leaves. U is the level at which a charge gains an electron less that at which it loses one. It is given only at sites where every carrier is on or beside the defect, and the spin on the Cr changes in both steps with no bond between anions made or broken, so its mean needn't be the difference of the mean levels. A carrier counts as spread if under about half of it lies in a sphere of 15 atoms' volume. So small a cell can't hold a shallow, hydrogen-like state. A state with no unpaired electron is spin-restricted. Each method has its own state of each charge, which is the lowest that it found, except that one with a spread carrier has to be 0.7 eV lower to count, and one with a carrier trapped elsewhere 0.5 eV. Charges that weren't tried can be lower, as the film itself can trap further carriers. A bond is any contact within 0.45 Å of the covalent radii's sum that no third atom bridges at over 80°. Formation energies have the Fermi level at the method's own valence edge, and exchange atoms with bcc Cr and Si. They leave out what the glass itself gained, where undoing the defect shows a gain. If the Cr held all the change, its formal valence would be the charge plus 4. An atom's spin or share is that in its Voronoi cell.", "charges_tried": ["+2", "+1", "0", "−1", "−2"], "site": "5 of 6", "place_angstrom": [3.04, 4.97, 9.63], "bonds_of_the_Si_that_was_there_in_r2scan": "O at 1.59, O at 1.61, O at 1.61, O at 1.67 Å", "the_host_cells_atoms_by_number_of_bonds_in_r2scan": {"Hf": {"5": 5, "6": 9, "7": 4}, "O": {"2": 40, "3": 29, "4": 3}, "Si": {"4": 18}}, "structure_before_relaxing_made_from_the_r2scan_host": {"lattice_angstrom": [[11.917, 0.089, -0.048], [0.1, 10.959, -0.023], [-0.044, -0.022, 11.707]], "positions_angstrom": {"Hf1": [8.77, 1.28, 11.3], "Hf2": [3.52, 7.93, 1.06], "Hf3": [5.63, 10.28, 0.23], "Hf4": [7.26, 10.35, 9.0], "Hf5": [11.68, 1.98, 4.82], "Hf6": [3.83, 9.63, 4.35], "Hf7": [6.43, 8.06, 6.2], "Hf8": [4.87, 8.41, 9.19], "Hf9": [7.52, 6.52, 8.94], "Hf10": [10.15, 3.34, 2.2], "Hf11": [7.11, 8.44, 2.9], "Hf12": [7.24, 3.29, 9.19], "Hf13": [11.33, 5.19, 5.19], "Hf14": [0.29, 3.2, 10.49], "Hf15": [1.76, 10.79, 9.39], "Hf16": [8.92, 8.49, 11.28], "Hf17": [0.06, 0.48, 0.44], "Hf18": [10.35, 4.05, 7.98], "O19": [3.36, 3.97, 8.41], "O20": [3.06, 6.53, 9.05], "O21": [10.43, 0.71, 10.25], "O22": [10.52, 1.32, 3.08], "O23": [12.01, 10.23, 8.63], "O24": [5.75, 6.94, 8.07], "O25": [9.33, 9.65, 9.22], "O26": [10.73, 4.71, 10.14], "O27": [1.11, 6.04, 4.98], "O28": [8.04, 8.33, 4.79], "O29": [8.25, 10.84, 2.82], "O30": [1.53, 7.56, 7.08], "O31": [10.36, 8.79, 5.96], "O32": [9.82, 6.41, 4.9], "O33": [5.85, 2.89, 10.71], "O34": [8.52, 4.91, 8.46], "O35": [10.9, 3.3, 6.06], "O36": [6.68, 6.6, 2.67], "O37": [0.69, 7.6, 9.62], "O38": [2.1, 0.93, 7.92], "O39": [6.04, 6.36, 5.38], "O40": [10.88, 8.17, 11.49], "O41": [10.05, 0.55, 7.5], "O42": [5.52, 9.01, 1.8], "O43": [1.62, 1.9, 5.44], "O44": [7.21, 8.32, 9.88], "O45": [6.12, 0.85, 1.35], "O46": [4.07, 4.96, 10.86], "O47": [11.17, 2.48, 0.46], "O48": [8.79, 6.39, 10.75], "O49": [5.72, 9.12, 4.58], "O50": [7.51, 0.25, 7.24], "O51": [1.34, 0.48, 1.91], "O52": [11.59, 3.72, 3.56], "O53": [8.39, 8.41, 1.4], "O54": [8.7, 1.75, 5.4], "O55": [8.72, 2.66, 7.79], "O56": [5.89, 9.38, 7.68], "O57": [8.45, 2.06, 1.49], "O58": [3.17, 10.62, 5.87], "O59": [5.26, 4.59, 3.55], "O60": [1.71, 7.49, 0.34], "O61": [3.64, 10.64, 0.53], "O62": [10.53, 9.63, 3.43], "O63": [11.61, 11.06, 5.31], "O64": [3.98, 2.03, 6.62], "O65": [7.8, 10.4, 11.31], "O66": [11.17, 5.58, 7.12], "O67": [5.84, 3.29, 7.88], "O68": [8.3, 7.44, 7.07], "O69": [1.64, 4.57, 10.28], "O70": [4.63, 8.21, 11.17], "O71": [11.74, 2.81, 8.69], "O72": [3.7, 0.37, 3.22], "O73": [0.91, 9.76, 11.18], "O74": [3.19, 7.84, 5.03], "O75": [5.96, 4.7, 0.99], "O76": [5.39, 10.35, 9.91], "O77": [4.39, 4.5, 6.05], "O78": [10.21, 10.81, 1.0], "O79": [7.63, 1.3, 9.68], "O80": [8.87, 3.71, 3.67], "O81": [2.84, 9.01, 8.9], "O82": [6.82, 2.05, 3.62], "O83": [2.78, 9.19, 2.49], "O84": [6.51, 5.19, 10.09], "O85": [8.66, 3.46, 10.85], "O86": [9.91, 4.9, 1.0], "O87": [6.94, 3.88, 5.46], "O88": [0.75, 8.63, 4.77], "O89": [1.23, 1.33, 10.74], "O90": [4.13, 6.35, 1.94], "Si91": [8.7, 1.27, 6.96], "Si92": [7.29, 1.24, 2.34], "Si93": [7.84, 2.89, 4.58], "Si94": [0.51, 8.15, 11.15], "Si95": [2.66, 1.13, 6.41], "Si96": [5.55, 4.38, 11.16], "Si97": [5.65, 4.84, 5.11], "Si98": [10.5, 10.73, 8.84], "Si99": [9.23, 7.66, 5.71], "Si100": [9.9, 10.86, 2.62], "Si101": [9.46, 4.92, 11.15], "Si102": [11.31, 9.56, 4.89], "Si103": [1.93, 7.63, 8.61], "Si104": [4.38, 3.44, 7.26], "Si105": [5.5, 5.56, 2.29], "Si106": [2.92, 10.8, 1.99], "Si107": [1.69, 7.47, 5.45], "Cr108": [3.04, 4.97, 9.63]}}, "gap_in_hse06_ev": 5.92, "gap_in_r2scan_ev": 4.71, "levels": [{"charges": "+2/+1", "above_valence_edge_in_hse06_ev": -0.03, "below_conduction_edge_in_hse06_ev": 5.95, "above_valence_edge_in_r2scan_ev": -0.23, "notes_on_hse06": ["Here it lies below the valence edge, so charge +2 is at best metastable."]}, {"charges": "+1/0", "above_valence_edge_in_hse06_ev": 1.05, "below_conduction_edge_in_hse06_ev": 4.87, "above_valence_edge_in_r2scan_ev": 0.73}, {"charges": "0/−1", "above_valence_edge_in_hse06_ev": 2.78, "below_conduction_edge_in_hse06_ev": 3.14, "above_valence_edge_in_r2scan_ev": 2.3}, {"charges": "−1/−2", "above_valence_edge_in_hse06_ev": 4.27, "below_conduction_edge_in_hse06_ev": 1.65, "above_valence_edge_in_r2scan_ev": 3.65}], "vertical_levels": [{"from_charge": "+2", "to_charge": "+1", "above_valence_edge_in_hse06_ev": 1.31, "below_conduction_edge_in_hse06_ev": 4.61}, {"from_charge": "+1", "to_charge": "0", "above_valence_edge_in_hse06_ev": 2.29, "below_conduction_edge_in_hse06_ev": 3.63}, {"from_charge": "0", "to_charge": "+1", "above_valence_edge_in_hse06_ev": -0.1, "below_conduction_edge_in_hse06_ev": 6.02, "notes_on_hse06": ["Here it lies within the valence band."]}, {"from_charge": "0", "to_charge": "−1", "above_valence_edge_in_hse06_ev": 4.87, "below_conduction_edge_in_hse06_ev": 1.05}, {"from_charge": "−1", "to_charge": "0", "above_valence_edge_in_hse06_ev": 0.8, "below_conduction_edge_in_hse06_ev": 5.12}, {"from_charge": "−1", "to_charge": "−2", "above_valence_edge_in_hse06_ev": 5.7, "below_conduction_edge_in_hse06_ev": 0.22}, {"from_charge": "−2", "to_charge": "−1", "above_valence_edge_in_hse06_ev": 2.79, "below_conduction_edge_in_hse06_ev": 3.13}], "u_by_charge_in_hse06_ev": {"+1": 1.09, "0": 1.73, "−1": 1.49}, "states_in_hse06": [{"charge": "+2", "unpaired_electrons": 0, "formation_energy_in_r2scan_ev": 3.03, "correction_included_in_hse06_ev": 0.82, "bonds_of_the_added_Cr": "O at 1.58, O at 1.62, O at 1.63, O at 1.67 Å", "other_minima": [{"uncorrected_energy_over_this_in_hse06_ev": -0.38, "unpaired_electrons": 2, "carriers": "some trapped elsewhere in the film"}], "unpaired_electrons_tried_in_either_method": [0, 2], "starts": {"HSE06": 2, "r²SCAN": 14}, "largest_force_ev_per_angstrom": 0.02, "relaxed_positions_of_atoms_that_moved_over_0.15_angstrom": {"Hf14": [0.0, 2.88, 10.41], "Hf15": [1.88, 10.78, 9.5], "O19": [3.35, 3.77, 8.4], "O20": [2.84, 6.34, 8.94], "O21": [10.56, 1.01, 10.17], "O23": [12.12, 10.36, 8.68], "O25": [9.46, 9.86, 9.35], "O38": [2.29, 0.92, 8.06], "O43": [1.56, 1.88, 5.61], "O46": [4.03, 4.81, 10.79], "O47": [11.05, 2.37, 0.48], "O64": [4.03, 1.91, 6.51], "O69": [1.58, 4.34, 10.24], "O71": [11.75, 2.83, 8.52], "Si98": [10.61, 10.89, 8.84], "Si104": [4.49, 3.27, 7.14], "Cr108": [2.94, 4.81, 9.58]}}, {"charge": "+1", "unpaired_electrons": 1, "carriers": "on or beside the defect", "lowest_of_the_charges_tried_at_fermi_levels": "below 1.05 eV", "formation_energy_in_r2scan_ev": 2.8, "correction_included_in_hse06_ev": 0.26, "bonds_of_the_added_Cr": "O at 1.63, O at 1.67, O at 1.68, O at 1.74 Å", "atoms_with_most_spin": [{"atom": "Cr108", "spin": 0.93}], "unpaired_electrons_tried_in_either_method": [1], "starts": {"HSE06": 1, "r²SCAN": 8}, "largest_force_ev_per_angstrom": 0.02, "relaxed_positions_of_atoms_that_moved_over_0.15_angstrom": {"O19": [3.25, 3.92, 8.3]}}, {"charge": "0", "unpaired_electrons": 2, "carriers": "on or beside the defect", "lowest_of_the_charges_tried_at_fermi_levels": "above 1.05 eV and below 2.78 eV", "formation_energy_in_r2scan_ev": 3.53, "bonds_of_the_added_Cr": "O at 1.70, O at 1.73, O at 1.74, O at 1.84 Å", "atoms_with_most_spin": [{"atom": "Cr108", "spin": 1.79}], "unpaired_electrons_tried_in_either_method": [0, 2], "starts": {"HSE06": 1, "r²SCAN": 11}, "largest_force_ev_per_angstrom": 0.034, "relaxed_positions_of_atoms_that_moved_over_0.15_angstrom": {"O19": [3.27, 3.84, 8.33], "O20": [3.17, 6.72, 8.99]}}, {"charge": "−1", "unpaired_electrons": 3, "carriers": "on or beside the defect", "lowest_of_the_charges_tried_at_fermi_levels": "above 2.78 eV and below 4.27 eV", "formation_energy_in_r2scan_ev": 5.83, "correction_included_in_hse06_ev": 0.08, "bonds_of_the_added_Cr": "O at 1.79, O at 1.83, O at 1.92, O at 2.01 Å", "atoms_with_most_spin": [{"atom": "Cr108", "spin": 2.77}], "unpaired_electrons_tried_in_either_method": [1, 3], "starts": {"HSE06": 1, "r²SCAN": 15}, "largest_force_ev_per_angstrom": 0.01, "relaxed_positions_of_atoms_that_moved_over_0.15_angstrom": {"Hf1": [8.57, 1.27, 11.32], "Hf2": [3.39, 7.38, 0.75], "Hf3": [5.54, 10.41, 0.22], "Hf6": [3.85, 9.43, 4.11], "Hf11": [7.29, 8.61, 2.92], "Hf12": [7.02, 3.38, 9.26], "O19": [3.11, 3.84, 8.1], "O20": [3.25, 6.71, 8.98], "O21": [10.23, 0.74, 10.25], "O27": [0.96, 6.01, 5.0], "O28": [8.07, 8.47, 4.89], "O33": [5.39, 3.28, 10.69], "O36": [6.83, 6.76, 2.77], "O37": [0.76, 7.58, 9.47], "O38": [2.1, 0.77, 7.71], "O40": [10.83, 8.26, 11.25], "O42": [5.84, 9.37, 1.85], "O43": [1.7, 1.79, 5.28], "O45": [6.41, 1.06, 1.08], "O46": [4.05, 5.6, 11.28], "O47": [11.34, 2.47, 0.53], "O51": [1.25, 0.21, 1.81], "O53": [8.56, 8.43, 1.42], "O55": [8.59, 2.65, 7.88], "O57": [8.61, 2.12, 1.54], "O58": [3.23, 10.46, 5.66], "O59": [5.52, 4.59, 3.53], "O60": [1.48, 7.27, 0.25], "O61": [3.67, 11.02, 0.42], "O64": [4.05, 1.86, 6.47], "O66": [10.94, 5.56, 7.12], "O67": [5.69, 3.31, 7.88], "O69": [1.81, 4.36, 10.55], "O70": [4.55, 8.37, 11.27], "O72": [3.56, 0.2, 3.11], "O74": [3.11, 7.69, 4.8], "O75": [6.16, 4.94, 1.03], "O77": [4.4, 4.36, 5.88], "O79": [7.32, 1.38, 9.79], "O83": [2.97, 9.01, 2.05], "O84": [6.4, 5.37, 10.08], "O85": [8.48, 3.49, 10.9], "O90": [4.28, 6.44, 2.19], "Si94": [0.48, 8.12, 10.99], "Si95": [2.74, 0.96, 6.22], "Si96": [5.45, 4.75, 11.28], "Si103": [2.03, 7.67, 8.51], "Si104": [4.27, 3.33, 7.11], "Si105": [5.69, 5.7, 2.39], "Si106": [2.89, 10.66, 1.79], "Cr108": [3.23, 4.89, 9.59]}}, {"charge": "−2", "unpaired_electrons": 4, "carriers": "on or beside the defect", "lowest_of_the_charges_tried_at_fermi_levels": "above 4.27 eV", "formation_energy_in_r2scan_ev": 9.47, "correction_included_in_hse06_ev": 0.57, "bonds_of_the_added_Cr": "O at 1.91, O at 1.93, O at 2.08, O at 2.09 Å", "atoms_with_most_spin": [{"atom": "Cr108", "spin": 3.67}], "unpaired_electrons_tried_in_either_method": [0, 2, 4], "starts": {"HSE06": 1, "r²SCAN": 14}, "largest_force_ev_per_angstrom": 0.041, "relaxed_positions_of_atoms_that_moved_over_0.15_angstrom": {"Hf2": [3.41, 7.36, 0.74], "Hf3": [5.5, 10.39, 0.23], "Hf6": [3.89, 9.45, 4.08], "Hf11": [7.29, 8.61, 2.92], "Hf12": [6.99, 3.41, 9.26], "Hf15": [1.69, 10.84, 9.2], "Hf17": [0.01, 0.33, 0.32], "O19": [2.98, 3.85, 8.05], "O20": [3.41, 6.85, 8.83], "O21": [10.28, 0.69, 10.21], "O24": [5.89, 6.99, 8.0], "O25": [9.22, 9.65, 9.11], "O28": [8.11, 8.45, 4.88], "O30": [1.62, 7.67, 6.96], "O33": [5.51, 3.28, 10.75], "O36": [6.86, 6.75, 2.79], "O37": [0.86, 7.55, 9.46], "O38": [2.05, 0.79, 7.64], "O40": [10.86, 8.25, 11.19], "O42": [5.82, 9.31, 1.86], "O43": [1.69, 1.8, 5.21], "O45": [6.25, 1.02, 1.18], "O46": [4.05, 5.65, 11.32], "O51": [1.22, 0.19, 1.82], "O53": [8.57, 8.44, 1.41], "O58": [3.26, 10.5, 5.61], "O59": [5.53, 4.6, 3.55], "O60": [1.48, 7.26, 0.26], "O61": [3.62, 10.99, 0.4], "O64": [4.03, 1.92, 6.45], "O66": [10.98, 5.58, 7.12], "O67": [5.62, 3.33, 7.92], "O69": [1.84, 4.07, 10.81], "O70": [4.54, 8.39, 11.26], "O72": [3.56, 0.22, 3.08], "O73": [0.99, 9.67, 11.05], "O74": [3.14, 7.73, 4.79], "O75": [6.16, 4.97, 1.03], "O77": [4.4, 4.41, 5.9], "O79": [7.37, 1.42, 9.79], "O81": [2.88, 9.2, 8.81], "O83": [2.97, 9.0, 2.06], "O84": [6.4, 5.41, 10.09], "O89": [1.12, 1.23, 10.64], "O90": [4.3, 6.49, 2.23], "Si94": [0.52, 8.09, 10.96], "Si95": [2.74, 1.0, 6.18], "Si96": [5.44, 4.79, 11.28], "Si103": [2.12, 7.75, 8.46], "Si104": [4.19, 3.38, 7.15], "Si105": [5.71, 5.71, 2.4], "Si106": [2.87, 10.65, 1.78]}}]}